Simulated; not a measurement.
{"formula": "ScNi2", "space_group": "Fd-3m", "property": "relaxed structure and formation energy", "method": {"name": "r²SCAN", "program": "dft", "known_error": "On alloys and other crystals with few anions or none in our tests, it missed measured formation enthalpies by 0.05 eV per atom and volumes by 1.5% on average."}, "notes": ["A learned potential took the relaxation's first steps, and DFT finished it. No distortion of lower symmetry was looked for, except any that an order of spins or orbitals brings, so the crystal may be unstable against one.", "The hull is built from a list of measured and predicted phases of these elements, in the same method. Most of those were relaxed by a learned potential and then loosely by DFT, which in a few left the potential's cell as it was.", "In our tests the cohesive energies of 22 transition metals missed by 0.4 eV per atom on average, and a compound carries its elements' errors in proportion.", "The states at the Fermi level are averaged over about 0.1 eV."], "caution": "Some of these results are doubtful; see the notes after them.", "values": {"formation_energy_eV_per_atom": -0.488, "energy_above_hull_meV_per_atom": 0, "cohesive_energy_eV_per_atom": 4.93, "band_gap_eV": 0.0, "states_at_fermi_level_per_eV_per_atom": 0.63, "unenhanced_sommerfeld_coefficient_mJ_per_K2_per_mol_of_atoms": 1.47, "density_g_per_cm3": 6.71, "volume_Å3_per_atom": 13.38, "magnetic_order": "none", "dimensions_of_bonding": 3, "is_polar": false, "nearest_neighbours_Å": {"Ni–Ni": 2.42, "Sc–Ni": 2.84}, "neighbours": {"Sc": "12 Ni at 2.84 Å and 4 Sc at 2.97 Å", "Ni": "6 Ni at 2.42 Å and 6 Sc at 2.84 Å [icosahedron]"}, "lowest_mixture_of_other_formulas": [{"formula": "ScNi3", "space_group": "R-3m", "share_of_atoms": 0.667, "formation_energy_eV_per_atom": -0.401, "structure_is_by_analogy": true}, {"formula": "ScNi", "space_group": "Pm-3m", "share_of_atoms": 0.333, "formation_energy_eV_per_atom": -0.466, "structure_is_from": "the Materials Project"}], "energy_above_that_mixture_meV_per_atom": -65}, "measured": ["Measured at an unlisted temperature: a = 6.906 Å (Izvestiya Akademii Nauk SSSR, Metally, page 203, 1984; COD 1522484). The relaxed volume is 2.5% smaller.", "The measured enthalpy of formation is −0.446 ± 0.024 eV per atom, by direct synthesis calorimetry, taken here to be of the form with space group Fd-3m (Selhaoui and Kleppa, Journal of Alloys and Compounds, 1993).", "A measured enthalpy of formation is usually for about 298 K, and from the elements in their standard states. It includes zero-point motion and the heat that the compound and its elements take up from 0 K, which a calculated formation energy leaves out.", "Measured: formation enthalpy -129 kJ/mol (give or take 0.024, by direct synthesis calorimetry).", "Measured: formation enthalpy -129 kJ/mol, or -0.4457 eV/atom (powder, direct synthesis calorimetry).", "Measured: volume 13.84 Å³/atom (diffraction)."], "structure": {"origin_choice": 2, "cell": {"a": 6.848}, "sites": [["Sc", "8a", 0.125, 0.125, 0.125], ["Ni", "16d", 0.5, 0.5, 0.5]], "relaxed_in": "r²SCAN", "before_relaxation": {"source": "a measured one from the Crystallography Open Database", "space_group": "Fd-3m", "origin_choice": 2, "cell": {"a": 6.906}, "sites": [["Sc", "8a", 0.125, 0.125, 0.125], ["Ni", "16d", 0.5, 0.5, 0.5]]}}, "notes_on_the_results": {"notes": ["The formation energy is relative to hcp Sc (ferromagnetic in r²SCAN, unlike the real metal; the moments lower it by about 40 meV per atom) and ferromagnetic fcc Ni.", "Learned potentials relaxed some other structures of this formula and put them higher, and DFT didn't calculate them, so one may still be lower. The nearest is in space group P6_3/mmc, and is estimated to lie about 10 meV per atom higher.", "The relaxed crystal is itself among the listed phases, one from the Materials Project, and the Materials Project or the COD lists a sample in its space group.", "No lower state came from starting with parallel spins."]}, "run_times": {"relaxation_and_ground_state": ["r²SCAN single point, 5 runs (6 atoms): from 2 s (432 k-points, light settings) to 12 s (432 k-points, spin-polarised, light settings) on 4 vCPUs (AMD EPYC), summing to 30 s.", "r²SCAN relaxation, 2 runs (6 atoms, 8×8×8 k-mesh, spin-polarised, 4 steps): 31 to 58 s each on 4 vCPUs.", "r²SCAN single point with band energies (6 atoms, 8×8×8 k-mesh, bands at 108 k-points): 18 s on 4 vCPUs (Intel Xeon).", "Together these used 9.1 vCPU-minutes."]}}